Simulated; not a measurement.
{"formula": "Fr2NaInSb2", "space_group": "Ibam", "property": "Mössbauer parameters", "of": {"nucleus": "121Sb"}, "method": {"name": "r²SCAN+rVV10", "program": "dft", "known_error": "In our tests its isomer shifts missed 16 measured ones by 0.5 mm/s on average, and its quadrupole couplings missed 83 measured ones of various elements, three of them Sb's, by 10% in the median."}, "notes": ["The parameters are for atoms at rest. Velocities are for the γ ray of 37.13 keV. The coupling is eQVzz, for the ground level's tabulated quadrupole moment Q of −543 mb (Stone, IAEA, INDC(NDS)-0833, 2021).", "The isomer shift is against InSb, from the density at the nucleus by a straight line that is fitted to the measured shifts of 16 sites. In our tests that line put InSb itself at +0.47 mm/s, and not at zero. How well it ranks similar crystals hasn't been tested.", "Spin–orbit coupling is left out, which can move the gradients at and beside In and Sb. In our tests it moved some heavy elements' by next to nothing, and Bi's in Bi₂Se₃ by over half.", "The remaining notes are on the crystal's structure and ground state.", "Nearly all the compounds of Fr from which the hull is built are copies of like elements' compounds, so a missing competing phase is likelier than usual.", "Without spin–orbit coupling, a narrow gap in r²SCAN+rVV10 of a compound of Sb, Te, Hg or Tl can be too wide as well as too narrow.", "With spin–orbit coupling a gap in r²SCAN+rVV10 is usually too narrow, so it needn't be nearer the real one than the gap without."], "values": {"sites": {"Sb": {"isomer_shift_mm_per_s": 0.4, "quadrupole_coupling_mm_per_s": 9.46, "Vzz_1e21_V_per_m2": -21.6, "asymmetry": 0.09, "Vzz_axis": "at 88° to its shortest bond (to In)"}}}, "structure": {"cell": {"a": 7.401, "b": 17.483, "c": 7.344}, "sites": [["Fr", "8j", 0.2323, 0.1738, 0], ["Na", "4a", 0, 0, 0.25], ["In", "4b", 0.5, 0, 0.25], ["Sb", "8j", 0.2178, 0.4086, 0]], "relaxed_in": "r²SCAN+rVV10", "starting_structure": "a guess, made by putting other elements into another crystal's structure, with its cell estimated from like compounds, by learned potentials and a fit to DFT's volumes"}, "ground_state": {"method": "r²SCAN+rVV10", "program": "dft", "energy_above_hull_meV_per_atom": 0, "magnetic_order": "none"}, "notes_on_the_results": {"notes": ["By Löwdin's projections, Sb's valence shell holds 1.66 s and 4.22 p electrons, of which the p orbital along the axis of Vzz holds 1.64 electrons, and the two across it 1.29 each on average. These counts move charge from anions to cations, so they compare only between sites with like neighbours, and to about 0.03 electron. In our tests such counts followed large changes of a gradient, but not always those of about 10%. In a few test crystals an s electron was worth about −19 mm/s of shift, and a p electron +1."]}, "run_times": {"this_property": ["r²SCAN+rVV10 single point with electric field gradients (12 atoms, 75 k-points): 69 s on 4 vCPUs (Intel Xeon).", "r²SCAN+rVV10 single point (12 atoms, 75 k-points): 70 s on 4 vCPUs (Intel Xeon).", "Together these used 9.3 vCPU-minutes."]}}